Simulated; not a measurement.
{"series": "A film of polar (Pca2₁) HfO₂ (001), 8 cation planes thick, at the polar bulk's lattice, between two like electrodes, with 1/2 N added for each outermost cation at the top face", "what_changes": "both electrodes", "about": "These values are gathered from the members' own records, and the series may have further members that aren't given here. A pair of members is compared in the methods that have both. The methods disagree on it if two put it in opposite orders, each by more than any stated margin, and it's otherwise too close to tell if one is within that margin. Signs are counted likewise. A percentage is null where the mean size is within the margin. Agreement between methods doesn't show that they're right.", "quantities": [{"quantity": "the electron barrier at the top electrode, with the polarisation pointing towards it, with HSE06's band edges, in eV", "methods_and_checks": ["Each is a shorted, periodic stack at 0 K, relaxed in r²SCAN+rVV10 in VASP from one domain, with interfaces that the learned potential PET-MAD proposed. The other methods are single points on that structure. The electrodes are strained onto the film, by amounts and in cells that can differ between members. An alloy is one ordered arrangement. A stack with an electrode of pure Fe, Co or Ni has collinear spin, and any other has no spin, even if it's magnetic. A barrier is the distance from the Fermi level to the film's band edge, extrapolated to its outermost cations along the straight line of the electrostatic potential at its middle's atoms, whose slope is the field. In a polar (001) fluorite that line is fitted with a tail from each face, which falls to 31% a plane, so its field is the one that the middle would have without the faces' distortions. The values with HSE06's edges are r²SCAN+rVV10's, moved by HSE06's shift of the edge in the film's bulk, so for one bulk their changes are r²SCAN+rVV10's own. These ideal interfaces miss our marks against measured ones, which are rough, oxidised and full of defects. Our 52 barriers with HSE06's edges are a mean of 0.6 eV (28%) off, counting three that we couldn't calculate as wholly wrong, and their changes between electrodes 0.47 eV (94%), with 71% of signs right. In GaN the Fermi level always came out too near the valence band, by up to 1.2 eV. In our own tests, HSE06 in the whole stack differed from its edges alone by a mean of 0.15 eV, and by up to 0.7 (25%). An electrode twice as thick moved two stacks' barriers by up to 0.07 eV (3%), and Quantum ESPRESSO matched VASP's PBEsol barriers to a mean of 0.01 eV (under 1%). Faces of nearly the same energy can have very different barriers, and the search can miss a lower one. Between HfO₂, Hf₀.₅Zr₀.₅O₂ and ZrO₂ on one electrode, beyond the usual shift between those films, 30% of the barriers differed by over 0.25 eV (14% of their mean), and the worst by 2.5 eV, which can reverse the change on switching. So such a difference may come from the face that was found, and not from the film or electrode."], "members": [{"member": "Mo(110)", "note": "Its cell has 79 Å², with an electrode strained by up to 2%. It has doubts on the k-mesh.", "HSE06's edges on r²SCAN+rVV10's line-up": 2.26}, {"member": "Ti-ended TiN(111)", "note": "Its cell has 79 Å², with an electrode strained by up to 1%. The film is reconstructed at the face that the polarisation points towards, which can move a barrier by several tenths of an eV. It has doubts on the k-mesh, spin and a barrier that electrons in the film probably pin.", "HSE06's edges on r²SCAN+rVV10's line-up": 0.98}, {"member": "W(110)", "note": "Its cell has 79 Å², with an electrode strained by up to 2%. It has doubts on the k-mesh.", "HSE06's edges on r²SCAN+rVV10's line-up": 2.4}]}, {"quantity": "the electron barrier at the top electrode, with the polarisation pointing towards it, in eV", "methods_and_checks": ["Each is a shorted, periodic stack at 0 K, relaxed in r²SCAN+rVV10 in VASP from one domain, with interfaces that the learned potential PET-MAD proposed. The other methods are single points on that structure. The electrodes are strained onto the film, by amounts and in cells that can differ between members. An alloy is one ordered arrangement. A stack with an electrode of pure Fe, Co or Ni has collinear spin, and any other has no spin, even if it's magnetic. A barrier is the distance from the Fermi level to the film's band edge, extrapolated to its outermost cations along the straight line of the electrostatic potential at its middle's atoms, whose slope is the field. In a polar (001) fluorite that line is fitted with a tail from each face, which falls to 31% a plane, so its field is the one that the middle would have without the faces' distortions. These ideal interfaces miss our marks against measured ones, which are rough, oxidised and full of defects. Our 52 barriers with HSE06's edges are a mean of 0.6 eV (28%) off, counting three that we couldn't calculate as wholly wrong, and their changes between electrodes 0.47 eV (94%), with 71% of signs right. In GaN the Fermi level always came out too near the valence band, by up to 1.2 eV. In our own tests, HSE06 in the whole stack differed from its edges alone by a mean of 0.15 eV, and by up to 0.7 (25%). An electrode twice as thick moved two stacks' barriers by up to 0.07 eV (3%), and Quantum ESPRESSO matched VASP's PBEsol barriers to a mean of 0.01 eV (under 1%). Faces of nearly the same energy can have very different barriers, and the search can miss a lower one. Between HfO₂, Hf₀.₅Zr₀.₅O₂ and ZrO₂ on one electrode, beyond the usual shift between those films, 30% of the barriers differed by over 0.25 eV (14% of their mean), and the worst by 2.5 eV, which can reverse the change on switching. So such a difference may come from the face that was found, and not from the film or electrode."], "members": [{"member": "Mo(110)", "note": "Its cell has 79 Å², with an electrode strained by up to 2%. It has doubts on the k-mesh.", "r²SCAN+rVV10": 1.84, "PBEsol": 1.58, "LDA": 1.51, "RPBE": 1.71, "TASK": 2.31}, {"member": "Ti-ended TiN(111)", "note": "Its cell has 79 Å², with an electrode strained by up to 1%. The film is reconstructed at the face that the polarisation points towards, which can move a barrier by several tenths of an eV. It has doubts on the k-mesh, spin and a barrier that electrons in the film probably pin.", "r²SCAN+rVV10": 0.56, "PBEsol": 0.51, "LDA": 0.48, "RPBE": 0.55, "TASK": 0.76}, {"member": "W(110)", "note": "Its cell has 79 Å², with an electrode strained by up to 2%. It has doubts on the k-mesh.", "r²SCAN+rVV10": 1.98, "PBEsol": 1.72, "LDA": 1.64, "RPBE": 1.84, "TASK": 2.45}], "agreement": {"margin": 0.05, "all methods": {"on_each_member's_sign": {"agree": 3, "disagree": 0}, "on_each_pair's_order": {"agree": 3, "disagree": 0}}, "PBEsol against r²SCAN+rVV10": {"on_each_member's_sign": {"agree": 3, "disagree": 0}, "on_each_pair's_order": {"agree": 3, "disagree": 0}, "mean_difference": -0.19, "mean_absolute_difference_as_percent_of_the_mean_size": 13.0, "mean_absolute_difference_in_changes_between_members_as_percent_of_their_mean_size": 14.8}, "LDA against r²SCAN+rVV10": {"on_each_member's_sign": {"agree": 3, "disagree": 0}, "on_each_pair's_order": {"agree": 3, "disagree": 0}, "mean_difference": -0.25, "mean_absolute_difference_as_percent_of_the_mean_size": 17.1, "mean_absolute_difference_in_changes_between_members_as_percent_of_their_mean_size": 18.3}, "RPBE against r²SCAN+rVV10": {"on_each_member's_sign": {"agree": 3, "disagree": 0}, "on_each_pair's_order": {"agree": 3, "disagree": 0}, "mean_difference": -0.0933, "mean_absolute_difference_as_percent_of_the_mean_size": 6.4, "mean_absolute_difference_in_changes_between_members_as_percent_of_their_mean_size": 9.2}, "TASK against r²SCAN+rVV10": {"on_each_member's_sign": {"agree": 3, "disagree": 0}, "on_each_pair's_order": {"agree": 3, "disagree": 0}, "mean_difference": 0.38, "mean_absolute_difference_as_percent_of_the_mean_size": 26.0, "mean_absolute_difference_in_changes_between_members_as_percent_of_their_mean_size": 19.0}}}, {"quantity": "the electron barrier at the top electrode, with the polarisation pointing away from it, with HSE06's band edges, in eV", "methods_and_checks": ["Each is a shorted, periodic stack at 0 K, relaxed in r²SCAN+rVV10 in VASP from one domain, with interfaces that the learned potential PET-MAD proposed. The other methods are single points on that structure. The electrodes are strained onto the film, by amounts and in cells that can differ between members. An alloy is one ordered arrangement. A stack with an electrode of pure Fe, Co or Ni has collinear spin, and any other has no spin, even if it's magnetic. A barrier is the distance from the Fermi level to the film's band edge, extrapolated to its outermost cations along the straight line of the electrostatic potential at its middle's atoms, whose slope is the field. In a polar (001) fluorite that line is fitted with a tail from each face, which falls to 31% a plane, so its field is the one that the middle would have without the faces' distortions. The values with HSE06's edges are r²SCAN+rVV10's, moved by HSE06's shift of the edge in the film's bulk, so for one bulk their changes are r²SCAN+rVV10's own. These ideal interfaces miss our marks against measured ones, which are rough, oxidised and full of defects. Our 52 barriers with HSE06's edges are a mean of 0.6 eV (28%) off, counting three that we couldn't calculate as wholly wrong, and their changes between electrodes 0.47 eV (94%), with 71% of signs right. In GaN the Fermi level always came out too near the valence band, by up to 1.2 eV. In our own tests, HSE06 in the whole stack differed from its edges alone by a mean of 0.15 eV, and by up to 0.7 (25%). An electrode twice as thick moved two stacks' barriers by up to 0.07 eV (3%), and Quantum ESPRESSO matched VASP's PBEsol barriers to a mean of 0.01 eV (under 1%). Faces of nearly the same energy can have very different barriers, and the search can miss a lower one. Between HfO₂, Hf₀.₅Zr₀.₅O₂ and ZrO₂ on one electrode, beyond the usual shift between those films, 30% of the barriers differed by over 0.25 eV (14% of their mean), and the worst by 2.5 eV, which can reverse the change on switching. So such a difference may come from the face that was found, and not from the film or electrode."], "members": [{"member": "Mo(110)", "note": "Its cell has 79 Å², with an electrode strained by up to 2%. It has doubts on the k-mesh.", "HSE06's edges on r²SCAN+rVV10's line-up": 2.36}, {"member": "Ti-ended TiN(111)", "note": "Its cell has 79 Å², with an electrode strained by up to 1%. The film is reconstructed at the face that the polarisation points towards, which can move a barrier by several tenths of an eV. It has doubts on the k-mesh, spin and a barrier that electrons in the film probably pin.", "HSE06's edges on r²SCAN+rVV10's line-up": 1.93}, {"member": "W(110)", "note": "Its cell has 79 Å², with an electrode strained by up to 2%. It has doubts on the k-mesh.", "HSE06's edges on r²SCAN+rVV10's line-up": 2.39}]}, {"quantity": "the electron barrier at the top electrode, with the polarisation pointing away from it, in eV", "methods_and_checks": ["Each is a shorted, periodic stack at 0 K, relaxed in r²SCAN+rVV10 in VASP from one domain, with interfaces that the learned potential PET-MAD proposed. The other methods are single points on that structure. The electrodes are strained onto the film, by amounts and in cells that can differ between members. An alloy is one ordered arrangement. A stack with an electrode of pure Fe, Co or Ni has collinear spin, and any other has no spin, even if it's magnetic. A barrier is the distance from the Fermi level to the film's band edge, extrapolated to its outermost cations along the straight line of the electrostatic potential at its middle's atoms, whose slope is the field. In a polar (001) fluorite that line is fitted with a tail from each face, which falls to 31% a plane, so its field is the one that the middle would have without the faces' distortions. These ideal interfaces miss our marks against measured ones, which are rough, oxidised and full of defects. Our 52 barriers with HSE06's edges are a mean of 0.6 eV (28%) off, counting three that we couldn't calculate as wholly wrong, and their changes between electrodes 0.47 eV (94%), with 71% of signs right. In GaN the Fermi level always came out too near the valence band, by up to 1.2 eV. In our own tests, HSE06 in the whole stack differed from its edges alone by a mean of 0.15 eV, and by up to 0.7 (25%). An electrode twice as thick moved two stacks' barriers by up to 0.07 eV (3%), and Quantum ESPRESSO matched VASP's PBEsol barriers to a mean of 0.01 eV (under 1%). Faces of nearly the same energy can have very different barriers, and the search can miss a lower one. Between HfO₂, Hf₀.₅Zr₀.₅O₂ and ZrO₂ on one electrode, beyond the usual shift between those films, 30% of the barriers differed by over 0.25 eV (14% of their mean), and the worst by 2.5 eV, which can reverse the change on switching. So such a difference may come from the face that was found, and not from the film or electrode."], "members": [{"member": "Mo(110)", "note": "Its cell has 79 Å², with an electrode strained by up to 2%. It has doubts on the k-mesh.", "r²SCAN+rVV10": 1.93, "PBEsol": 1.65, "LDA": 1.58, "RPBE": 1.78, "TASK": 2.43}, {"member": "Ti-ended TiN(111)", "note": "Its cell has 79 Å², with an electrode strained by up to 1%. The film is reconstructed at the face that the polarisation points towards, which can move a barrier by several tenths of an eV. It has doubts on the k-mesh, spin and a barrier that electrons in the film probably pin.", "r²SCAN+rVV10": 1.51, "PBEsol": 1.34, "LDA": 1.3, "RPBE": 1.44, "TASK": 1.91}, {"member": "W(110)", "note": "Its cell has 79 Å², with an electrode strained by up to 2%. It has doubts on the k-mesh.", "r²SCAN+rVV10": 1.97, "PBEsol": 1.67, "LDA": 1.6, "RPBE": 1.8, "TASK": 2.48}], "agreement": {"margin": 0.05, "all methods": {"on_each_member's_sign": {"agree": 3, "disagree": 0}, "on_each_pair's_order": {"agree": 2, "disagree": 0, "too_close_to_tell": 1}}, "PBEsol against r²SCAN+rVV10": {"on_each_member's_sign": {"agree": 3, "disagree": 0}, "on_each_pair's_order": {"agree": 2, "disagree": 0, "too_close_to_tell": 1}, "mean_difference": -0.25, "mean_absolute_difference_as_percent_of_the_mean_size": 13.9, "mean_absolute_difference_in_changes_between_members_as_percent_of_their_mean_size": 28.3}, "LDA against r²SCAN+rVV10": {"on_each_member's_sign": {"agree": 3, "disagree": 0}, "on_each_pair's_order": {"agree": 2, "disagree": 0, "too_close_to_tell": 1}, "mean_difference": -0.31, "mean_absolute_difference_as_percent_of_the_mean_size": 17.2, "mean_absolute_difference_in_changes_between_members_as_percent_of_their_mean_size": 34.8}, "RPBE against r²SCAN+rVV10": {"on_each_member's_sign": {"agree": 3, "disagree": 0}, "on_each_pair's_order": {"agree": 2, "disagree": 0, "too_close_to_tell": 1}, "mean_difference": -0.13, "mean_absolute_difference_as_percent_of_the_mean_size": 7.2, "mean_absolute_difference_in_changes_between_members_as_percent_of_their_mean_size": 21.7}, "TASK against r²SCAN+rVV10": {"on_each_member's_sign": {"agree": 3, "disagree": 0}, "on_each_pair's_order": {"agree": 2, "disagree": 0, "too_close_to_tell": 1}, "mean_difference": 0.47, "mean_absolute_difference_as_percent_of_the_mean_size": 26.1, "mean_absolute_difference_in_changes_between_members_as_percent_of_their_mean_size": 23.9}}}, {"quantity": "the upward polarisation in the film's middle, as a share of the bulk's at the same strain, after relaxing from the upward state", "methods_and_checks": ["Each is a shorted, periodic stack at 0 K, relaxed in r²SCAN+rVV10 in VASP from one domain, with interfaces that the learned potential PET-MAD proposed. The other methods are single points on that structure. The electrodes are strained onto the film, by amounts and in cells that can differ between members. An alloy is one ordered arrangement. A stack with an electrode of pure Fe, Co or Ni has collinear spin, and any other has no spin, even if it's magnetic. The barriers' changes on switching also miss our mark. Eight are a mean of 0.7 eV (130%) from measured ones, which is worse than guessing no change. SrRuO₃'s screening length on BaTiO₃ is 2.1 and 3.4 times two measured ones. An electrode twice as thick moved two stacks' changes by 0.05 eV (14 and 10%). Faces of nearly the same energy can have very different barriers, and the search can miss a lower one. Between HfO₂, Hf₀.₅Zr₀.₅O₂ and ZrO₂ on one electrode, beyond the usual shift between those films, 30% of the barriers differed by over 0.25 eV (14% of their mean), and the worst by 2.5 eV, which can reverse the change on switching. So such a difference may come from the face that was found, and not from the film or electrode."], "members": [{"member": "Mo(110)", "note": "Its cell has 79 Å², with an electrode strained by up to 2%. It has doubts on the k-mesh.", "r²SCAN+rVV10": 0.99}, {"member": "Ti-ended TiN(111)", "note": "Its cell has 79 Å², with an electrode strained by up to 1%. The film is reconstructed at the face that the polarisation points towards, which can move a barrier by several tenths of an eV. It has doubts on the k-mesh, spin and a barrier that electrons in the film probably pin.", "r²SCAN+rVV10": 0.91}, {"member": "W(110)", "note": "Its cell has 79 Å², with an electrode strained by up to 2%. It has doubts on the k-mesh.", "r²SCAN+rVV10": 1.02}]}, {"quantity": "the downward polarisation in the film's middle, as a share of the bulk's at the same strain, after relaxing from the downward state", "methods_and_checks": ["Each is a shorted, periodic stack at 0 K, relaxed in r²SCAN+rVV10 in VASP from one domain, with interfaces that the learned potential PET-MAD proposed. The other methods are single points on that structure. The electrodes are strained onto the film, by amounts and in cells that can differ between members. An alloy is one ordered arrangement. A stack with an electrode of pure Fe, Co or Ni has collinear spin, and any other has no spin, even if it's magnetic. The barriers' changes on switching also miss our mark. Eight are a mean of 0.7 eV (130%) from measured ones, which is worse than guessing no change. SrRuO₃'s screening length on BaTiO₃ is 2.1 and 3.4 times two measured ones. An electrode twice as thick moved two stacks' changes by 0.05 eV (14 and 10%). Faces of nearly the same energy can have very different barriers, and the search can miss a lower one. Between HfO₂, Hf₀.₅Zr₀.₅O₂ and ZrO₂ on one electrode, beyond the usual shift between those films, 30% of the barriers differed by over 0.25 eV (14% of their mean), and the worst by 2.5 eV, which can reverse the change on switching. So such a difference may come from the face that was found, and not from the film or electrode."], "members": [{"member": "Mo(110)", "note": "Its cell has 79 Å², with an electrode strained by up to 2%. It has doubts on the k-mesh.", "r²SCAN+rVV10": 1.06}, {"member": "Ti-ended TiN(111)", "note": "Its cell has 79 Å², with an electrode strained by up to 1%. The film is reconstructed at the face that the polarisation points towards, which can move a barrier by several tenths of an eV. It has doubts on the k-mesh, spin and a barrier that electrons in the film probably pin.", "r²SCAN+rVV10": 0.96}, {"member": "W(110)", "note": "Its cell has 79 Å², with an electrode strained by up to 2%. It has doubts on the k-mesh.", "r²SCAN+rVV10": 1.05}]}, {"quantity": "the top electrode's electron barrier with the polarisation pointing away from it, less that with it pointing towards it, in eV", "methods_and_checks": ["Each is a shorted, periodic stack at 0 K, relaxed in r²SCAN+rVV10 in VASP from one domain, with interfaces that the learned potential PET-MAD proposed. The other methods are single points on that structure. The electrodes are strained onto the film, by amounts and in cells that can differ between members. An alloy is one ordered arrangement. A stack with an electrode of pure Fe, Co or Ni has collinear spin, and any other has no spin, even if it's magnetic. A barrier is the distance from the Fermi level to the film's band edge, extrapolated to its outermost cations along the straight line of the electrostatic potential at its middle's atoms, whose slope is the field. In a polar (001) fluorite that line is fitted with a tail from each face, which falls to 31% a plane, so its field is the one that the middle would have without the faces' distortions. A cubic electrode on a perovskite starts from one registry in both polarities, and otherwise each polarity has its own lowest interfaces. A change in their bonding can outweigh the imperfect screening, and reverse the sign. The barriers' changes on switching also miss our mark. Eight are a mean of 0.7 eV (130%) from measured ones, which is worse than guessing no change. SrRuO₃'s screening length on BaTiO₃ is 2.1 and 3.4 times two measured ones. An electrode twice as thick moved two stacks' changes by 0.05 eV (14 and 10%). Faces of nearly the same energy can have very different barriers, and the search can miss a lower one. Between HfO₂, Hf₀.₅Zr₀.₅O₂ and ZrO₂ on one electrode, beyond the usual shift between those films, 30% of the barriers differed by over 0.25 eV (14% of their mean), and the worst by 2.5 eV, which can reverse the change on switching. So such a difference may come from the face that was found, and not from the film or electrode."], "members": [{"member": "Mo(110)", "note": "Its cell has 79 Å², with an electrode strained by up to 2%. It has doubts on the k-mesh.", "r²SCAN+rVV10": 0.09, "PBEsol": 0.07, "LDA": 0.07, "RPBE": 0.07, "TASK": 0.12}, {"member": "Ti-ended TiN(111)", "note": "Its cell has 79 Å², with an electrode strained by up to 1%. The film is reconstructed at the face that the polarisation points towards, which can move a barrier by several tenths of an eV. It has doubts on the k-mesh, spin and a barrier that electrons in the film probably pin.", "r²SCAN+rVV10": 0.95, "PBEsol": 0.83, "LDA": 0.82, "RPBE": 0.89, "TASK": 1.15}, {"member": "W(110)", "note": "Its cell has 79 Å², with an electrode strained by up to 2%. It has doubts on the k-mesh.", "r²SCAN+rVV10": 0.0, "PBEsol": -0.05, "LDA": -0.04, "RPBE": -0.04, "TASK": 0.03}], "agreement": {"margin": 0.05, "all methods": {"on_each_member's_sign": {"agree": 2, "disagree": 0, "too_close_to_tell": 1}, "on_each_pair's_order": {"agree": 3, "disagree": 0}}, "PBEsol against r²SCAN+rVV10": {"on_each_member's_sign": {"agree": 2, "disagree": 0, "too_close_to_tell": 1}, "on_each_pair's_order": {"agree": 3, "disagree": 0}, "mean_difference": -0.0633, "mean_absolute_difference_as_percent_of_the_mean_size": 18.3, "mean_absolute_difference_in_changes_between_members_as_percent_of_their_mean_size": 10.5}, "LDA against r²SCAN+rVV10": {"on_each_member's_sign": {"agree": 2, "disagree": 0, "too_close_to_tell": 1}, "on_each_pair's_order": {"agree": 3, "disagree": 0}, "mean_difference": -0.0633, "mean_absolute_difference_as_percent_of_the_mean_size": 18.3, "mean_absolute_difference_in_changes_between_members_as_percent_of_their_mean_size": 11.6}, "RPBE against r²SCAN+rVV10": {"on_each_member's_sign": {"agree": 2, "disagree": 0, "too_close_to_tell": 1}, "on_each_pair's_order": {"agree": 3, "disagree": 0}, "mean_difference": -0.04, "mean_absolute_difference_as_percent_of_the_mean_size": 11.5, "mean_absolute_difference_in_changes_between_members_as_percent_of_their_mean_size": 4.2}, "TASK against r²SCAN+rVV10": {"on_each_member's_sign": {"agree": 2, "disagree": 0, "too_close_to_tell": 1}, "on_each_pair's_order": {"agree": 3, "disagree": 0}, "mean_difference": 0.0867, "mean_absolute_difference_as_percent_of_the_mean_size": 25.0, "mean_absolute_difference_in_changes_between_members_as_percent_of_their_mean_size": 17.9}}}, {"quantity": "the top electrode's effective screening length, in Å", "methods_and_checks": ["Each is a shorted, periodic stack at 0 K, relaxed in r²SCAN+rVV10 in VASP from one domain, with interfaces that the learned potential PET-MAD proposed. The other methods are single points on that structure. The electrodes are strained onto the film, by amounts and in cells that can differ between members. An alloy is one ordered arrangement. A stack with an electrode of pure Fe, Co or Ni has collinear spin, and any other has no spin, even if it's magnetic. A barrier is the distance from the Fermi level to the film's band edge, extrapolated to its outermost cations along the straight line of the electrostatic potential at its middle's atoms, whose slope is the field. In a polar (001) fluorite that line is fitted with a tail from each face, which falls to 31% a plane, so its field is the one that the middle would have without the faces' distortions. The effective screening length is ε₀ times the barrier's change on switching, over the displacement field's. A cubic electrode on a perovskite starts from one registry in both polarities, and otherwise each polarity has its own lowest interfaces. A change in their bonding can outweigh the imperfect screening, and reverse the sign. The barriers' changes on switching also miss our mark. Eight are a mean of 0.7 eV (130%) from measured ones, which is worse than guessing no change. SrRuO₃'s screening length on BaTiO₃ is 2.1 and 3.4 times two measured ones. An electrode twice as thick moved two stacks' changes by 0.05 eV (14 and 10%). Faces of nearly the same energy can have very different barriers, and the search can miss a lower one. Between HfO₂, Hf₀.₅Zr₀.₅O₂ and ZrO₂ on one electrode, beyond the usual shift between those films, 30% of the barriers differed by over 0.25 eV (14% of their mean), and the worst by 2.5 eV, which can reverse the change on switching. So such a difference may come from the face that was found, and not from the film or electrode."], "members": [{"member": "Mo(110)", "note": "Its cell has 79 Å², with an electrode strained by up to 2%. It has doubts on the k-mesh.", "r²SCAN+rVV10": 0.007}, {"member": "Ti-ended TiN(111)", "note": "Its cell has 79 Å², with an electrode strained by up to 1%. The film is reconstructed at the face that the polarisation points towards, which can move a barrier by several tenths of an eV. It has doubts on the k-mesh, spin and a barrier that electrons in the film probably pin.", "r²SCAN+rVV10": 0.084}, {"member": "W(110)", "note": "Its cell has 79 Å², with an electrode strained by up to 2%. It has doubts on the k-mesh.", "r²SCAN+rVV10": 0.0}]}, {"quantity": "the built-in voltage, as the top's electron barrier less the bottom's at no displacement field, in V", "methods_and_checks": ["Each is a shorted, periodic stack at 0 K, relaxed in r²SCAN+rVV10 in VASP from one domain, with interfaces that the learned potential PET-MAD proposed. The other methods are single points on that structure. The electrodes are strained onto the film, by amounts and in cells that can differ between members. An alloy is one ordered arrangement. A stack with an electrode of pure Fe, Co or Ni has collinear spin, and any other has no spin, even if it's magnetic. A barrier is the distance from the Fermi level to the film's band edge, extrapolated to its outermost cations along the straight line of the electrostatic potential at its middle's atoms, whose slope is the field. In a polar (001) fluorite that line is fitted with a tail from each face, which falls to 31% a plane, so its field is the one that the middle would have without the faces' distortions. The four built-in voltages that we checked against measurements were a mean of 1.3 V (about 190%) off, and two had the wrong sign. Faces of nearly the same energy can have very different barriers, and the search can miss a lower one. Between HfO₂, Hf₀.₅Zr₀.₅O₂ and ZrO₂ on one electrode, beyond the usual shift between those films, 30% of the barriers differed by over 0.25 eV (14% of their mean), and the worst by 2.5 eV, which can reverse the change on switching. So such a difference may come from the face that was found, and not from the film or electrode."], "members": [{"member": "Mo(110)", "note": "Its cell has 79 Å², with an electrode strained by up to 2%. It has doubts on the k-mesh.", "r²SCAN+rVV10": -0.23, "PBEsol": -0.21, "LDA": -0.2, "RPBE": -0.21, "TASK": -0.22}, {"member": "Ti-ended TiN(111)", "note": "Its cell has 79 Å², with an electrode strained by up to 1%. The film is reconstructed at the face that the polarisation points towards, which can move a barrier by several tenths of an eV. It has doubts on the k-mesh, spin and a barrier that electrons in the film probably pin.", "r²SCAN+rVV10": -0.13, "PBEsol": -0.06, "LDA": -0.05, "RPBE": -0.09, "TASK": -0.2}, {"member": "W(110)", "note": "Its cell has 79 Å², with an electrode strained by up to 2%. It has doubts on the k-mesh.", "r²SCAN+rVV10": -0.1, "PBEsol": -0.09, "LDA": -0.08, "RPBE": -0.09, "TASK": -0.09}], "agreement": {"margin": 0.05, "all methods": {"on_each_member's_sign": {"agree": 2, "disagree": 0, "too_close_to_tell": 1}, "on_each_pair's_order": {"agree": 1, "disagree": 0, "too_close_to_tell": 2}}, "PBEsol against r²SCAN+rVV10": {"on_each_member's_sign": {"agree": 3, "disagree": 0}, "on_each_pair's_order": {"agree": 2, "disagree": 0, "too_close_to_tell": 1}, "mean_difference": 0.0333, "mean_absolute_difference_as_percent_of_the_mean_size": 21.7, "mean_absolute_difference_in_changes_between_members_as_percent_of_their_mean_size": 46.2}, "LDA against r²SCAN+rVV10": {"on_each_member's_sign": {"agree": 2, "disagree": 0, "too_close_to_tell": 1}, "on_each_pair's_order": {"agree": 2, "disagree": 0, "too_close_to_tell": 1}, "mean_difference": 0.0433, "mean_absolute_difference_as_percent_of_the_mean_size": 28.3, "mean_absolute_difference_in_changes_between_members_as_percent_of_their_mean_size": 46.2}, "RPBE against r²SCAN+rVV10": {"on_each_member's_sign": {"agree": 3, "disagree": 0}, "on_each_pair's_order": {"agree": 2, "disagree": 0, "too_close_to_tell": 1}, "mean_difference": 0.0233, "mean_absolute_difference_as_percent_of_the_mean_size": 15.2, "mean_absolute_difference_in_changes_between_members_as_percent_of_their_mean_size": 23.1}, "TASK against r²SCAN+rVV10": {"on_each_member's_sign": {"agree": 3, "disagree": 0}, "on_each_pair's_order": {"agree": 1, "disagree": 0, "too_close_to_tell": 2}, "mean_difference": -0.0167, "mean_absolute_difference_as_percent_of_the_mean_size": 19.6, "mean_absolute_difference_in_changes_between_members_as_percent_of_their_mean_size": 61.5}}}, {"quantity": "the energy polarised upwards less downwards, in J/m²", "methods_and_checks": ["Each is a shorted, periodic stack at 0 K, relaxed in r²SCAN+rVV10 in VASP from one domain, with interfaces that the learned potential PET-MAD proposed. The other methods are single points on that structure. The electrodes are strained onto the film, by amounts and in cells that can differ between members. An alloy is one ordered arrangement. A stack with an electrode of pure Fe, Co or Ni has collinear spin, and any other has no spin, even if it's magnetic. These energies have no measured values to be checked against. Faces of nearly the same energy can have very different barriers, and the search can miss a lower one. Between HfO₂, Hf₀.₅Zr₀.₅O₂ and ZrO₂ on one electrode, beyond the usual shift between those films, 30% of the barriers differed by over 0.25 eV (14% of their mean), and the worst by 2.5 eV, which can reverse the change on switching. So such a difference may come from the face that was found, and not from the film or electrode."], "members": [{"member": "Mo(110)", "note": "Its cell has 79 Å², with an electrode strained by up to 2%. It has doubts on the k-mesh.", "r²SCAN+rVV10": -0.07, "PBEsol": -0.1, "LDA": -0.12, "RPBE": -0.01}, {"member": "Ti-ended TiN(111)", "note": "Its cell has 79 Å², with an electrode strained by up to 1%. The film is reconstructed at the face that the polarisation points towards, which can move a barrier by several tenths of an eV. It has doubts on the k-mesh, spin and a barrier that electrons in the film probably pin.", "r²SCAN+rVV10": -0.08, "PBEsol": -0.16, "LDA": -0.24, "RPBE": -0.04}, {"member": "W(110)", "note": "Its cell has 79 Å², with an electrode strained by up to 2%. It has doubts on the k-mesh.", "r²SCAN+rVV10": 0.04, "PBEsol": 0.04, "LDA": 0.04, "RPBE": 0.07}], "agreement": {"margin": 0.03, "all methods": {"on_each_member's_sign": {"agree": 2, "disagree": 0, "too_close_to_tell": 1}, "on_each_pair's_order": {"agree": 2, "disagree": 0, "too_close_to_tell": 1}}, "PBEsol against r²SCAN+rVV10": {"on_each_member's_sign": {"agree": 3, "disagree": 0}, "on_each_pair's_order": {"agree": 2, "disagree": 0, "too_close_to_tell": 1}, "mean_difference": -0.0367, "mean_absolute_difference_as_percent_of_the_mean_size": 57.9, "mean_absolute_difference_in_changes_between_members_as_percent_of_their_mean_size": 66.7}, "LDA against r²SCAN+rVV10": {"on_each_member's_sign": {"agree": 3, "disagree": 0}, "on_each_pair's_order": {"agree": 2, "disagree": 0, "too_close_to_tell": 1}, "mean_difference": -0.07, "mean_absolute_difference_as_percent_of_the_mean_size": 110.5, "mean_absolute_difference_in_changes_between_members_as_percent_of_their_mean_size": 133.3}, "RPBE against r²SCAN+rVV10": {"on_each_member's_sign": {"agree": 2, "disagree": 0, "too_close_to_tell": 1}, "on_each_pair's_order": {"agree": 2, "disagree": 0, "too_close_to_tell": 1}, "mean_difference": 0.0433, "mean_absolute_difference_as_percent_of_the_mean_size": 68.4, "mean_absolute_difference_in_changes_between_members_as_percent_of_their_mean_size": 25.0}}}, {"quantity": "the energy of the change, with the film polarised upwards, in eV for each atom or OH added, removed or replaced, against the gases' molecules", "methods_and_checks": ["Each is a shorted, periodic stack at 0 K, relaxed in r²SCAN+rVV10 in VASP from one domain, with interfaces that the learned potential PET-MAD proposed. The other methods are single points on that structure. The electrodes are strained onto the film, by amounts and in cells that can differ between members. An alloy is one ordered arrangement. A stack with an electrode of pure Fe, Co or Ni has collinear spin, and any other has no spin, even if it's magnetic. These energies have no measured values to be checked against. Faces of nearly the same energy can have very different barriers, and the search can miss a lower one. Between HfO₂, Hf₀.₅Zr₀.₅O₂ and ZrO₂ on one electrode, beyond the usual shift between those films, 30% of the barriers differed by over 0.25 eV (14% of their mean), and the worst by 2.5 eV, which can reverse the change on switching. So such a difference may come from the face that was found, and not from the film or electrode."], "members": [{"member": "Mo(110)", "note": "Its cell has 79 Å², with an electrode strained by up to 2%. It has doubts on the k-mesh.", "r²SCAN+rVV10": -2.2, "PBEsol": -2.11, "LDA": -2.5, "RPBE": -1.4}, {"member": "Ti-ended TiN(111)", "note": "Its cell has 79 Å², with an electrode strained by up to 1%. The film is reconstructed at the face that the polarisation points towards, which can move a barrier by several tenths of an eV. It has doubts on the k-mesh, spin and a barrier that electrons in the film probably pin.", "r²SCAN+rVV10": -4.04, "PBEsol": -3.82, "LDA": -4.33, "RPBE": -3.02}, {"member": "W(110)", "note": "Its cell has 79 Å², with an electrode strained by up to 2%. It has doubts on the k-mesh.", "r²SCAN+rVV10": -2.19, "PBEsol": -2.08, "LDA": -2.45, "RPBE": -1.4}], "agreement": {"margin": 0.05, "all methods": {"on_each_member's_sign": {"agree": 3, "disagree": 0}, "on_each_pair's_order": {"agree": 2, "disagree": 0, "too_close_to_tell": 1}}, "PBEsol against r²SCAN+rVV10": {"on_each_member's_sign": {"agree": 3, "disagree": 0}, "on_each_pair's_order": {"agree": 2, "disagree": 0, "too_close_to_tell": 1}, "mean_difference": 0.14, "mean_absolute_difference_as_percent_of_the_mean_size": 5.0, "mean_absolute_difference_in_changes_between_members_as_percent_of_their_mean_size": 7.0}, "LDA against r²SCAN+rVV10": {"on_each_member's_sign": {"agree": 3, "disagree": 0}, "on_each_pair's_order": {"agree": 2, "disagree": 0, "too_close_to_tell": 1}, "mean_difference": -0.283, "mean_absolute_difference_as_percent_of_the_mean_size": 10.1, "mean_absolute_difference_in_changes_between_members_as_percent_of_their_mean_size": 2.2}, "RPBE against r²SCAN+rVV10": {"on_each_member's_sign": {"agree": 3, "disagree": 0}, "on_each_pair's_order": {"agree": 2, "disagree": 0, "too_close_to_tell": 1}, "mean_difference": 0.87, "mean_absolute_difference_as_percent_of_the_mean_size": 31.0, "mean_absolute_difference_in_changes_between_members_as_percent_of_their_mean_size": 12.4}}}, {"quantity": "the energy of the change, with the film polarised downwards, in eV for each atom or OH added, removed or replaced, against the gases' molecules", "methods_and_checks": ["Each is a shorted, periodic stack at 0 K, relaxed in r²SCAN+rVV10 in VASP from one domain, with interfaces that the learned potential PET-MAD proposed. The other methods are single points on that structure. The electrodes are strained onto the film, by amounts and in cells that can differ between members. An alloy is one ordered arrangement. A stack with an electrode of pure Fe, Co or Ni has collinear spin, and any other has no spin, even if it's magnetic. These energies have no measured values to be checked against. Faces of nearly the same energy can have very different barriers, and the search can miss a lower one. Between HfO₂, Hf₀.₅Zr₀.₅O₂ and ZrO₂ on one electrode, beyond the usual shift between those films, 30% of the barriers differed by over 0.25 eV (14% of their mean), and the worst by 2.5 eV, which can reverse the change on switching. So such a difference may come from the face that was found, and not from the film or electrode."], "members": [{"member": "Mo(110)", "note": "Its cell has 79 Å², with an electrode strained by up to 2%. It has doubts on the k-mesh.", "r²SCAN+rVV10": -2.08, "PBEsol": -1.95, "LDA": -2.3, "RPBE": -1.38}, {"member": "Ti-ended TiN(111)", "note": "Its cell has 79 Å², with an electrode strained by up to 1%. The film is reconstructed at the face that the polarisation points towards, which can move a barrier by several tenths of an eV. It has doubts on the k-mesh, spin and a barrier that electrons in the film probably pin.", "r²SCAN+rVV10": -3.91, "PBEsol": -3.55, "LDA": -3.93, "RPBE": -2.96}, {"member": "W(110)", "note": "Its cell has 79 Å², with an electrode strained by up to 2%. It has doubts on the k-mesh.", "r²SCAN+rVV10": -2.26, "PBEsol": -2.15, "LDA": -2.51, "RPBE": -1.51}], "agreement": {"margin": 0.05, "all methods": {"on_each_member's_sign": {"agree": 3, "disagree": 0}, "on_each_pair's_order": {"agree": 3, "disagree": 0}}, "PBEsol against r²SCAN+rVV10": {"on_each_member's_sign": {"agree": 3, "disagree": 0}, "on_each_pair's_order": {"agree": 3, "disagree": 0}, "mean_difference": 0.2, "mean_absolute_difference_as_percent_of_the_mean_size": 7.3, "mean_absolute_difference_in_changes_between_members_as_percent_of_their_mean_size": 13.7}, "LDA against r²SCAN+rVV10": {"on_each_member's_sign": {"agree": 3, "disagree": 0}, "on_each_pair's_order": {"agree": 3, "disagree": 0}, "mean_difference": -0.163, "mean_absolute_difference_as_percent_of_the_mean_size": 5.9, "mean_absolute_difference_in_changes_between_members_as_percent_of_their_mean_size": 12.6}, "RPBE against r²SCAN+rVV10": {"on_each_member's_sign": {"agree": 3, "disagree": 0}, "on_each_pair's_order": {"agree": 3, "disagree": 0}, "mean_difference": 0.8, "mean_absolute_difference_as_percent_of_the_mean_size": 29.1, "mean_absolute_difference_in_changes_between_members_as_percent_of_their_mean_size": 13.7}}}]}